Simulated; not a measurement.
{"formula": "TiSn3O8", "space_group": "Immm", "property": "point defect", "of": {"defect": "Al on Sn's site", "site": ["Sn", "2b", 0, 0.5, 0.5]}, "method": {"name": "r²SCAN supercell at one k-point, searched from several starting structures in PBEsol, relaxed in VASP, given its energies by single points in our DFT code, corrected for its size, and set against HSE06's band edges, with VASP's changes of energy in a larger supercell of 252 atoms", "program": "VASP 6.6.1 for the supercells' structures, with our DFT code for their energies, our DFT code for the band edges and the permittivity, and pydefect 0.10.1 for the correction", "known_error": "Twenty-four acceptors' levels were 0.26 eV from measured ones on average, and mostly too deep, and localised holes were up to 0.8 eV too deep; formation energies were 0.5 eV off for Schottky and Frenkel pairs, nearly all in halides, and a like calculation of neutral oxygen vacancies was 0.8 eV off; those tests had no larger supercell, with which 21 acceptors' error fell from 0.22 to 0.16 eV. All those tests but the oxygen vacancies' had VASP's energies for the supercells, and not our DFT code's. The cells weren't relaxed again in our DFT code, which would usually change the energies only slightly. A capture's relaxation and emission peak are more sensitive to that."}, "notes": ["The remaining notes are on the crystal's structure and ground state.", "The gap in r²SCAN is typically 20 to 30% too narrow, by our tests."], "caution": "Some of these results are doubtful; see the notes after them.", "values": {"host_band_gap_eV": 3.76, "stable_charges": [1, 0, -1], "transition_levels": [{"charges": "+1/0", "above_valence_band_eV": null, "below_conduction_band_eV": null}, {"charges": "0/-1", "above_valence_band_eV": 0.76, "below_conduction_band_eV": 3.0, "kind": "hole localised at the defect"}], "formation_energy_with_fermi_level_at_valence_band_top_eV": {"+1": 1.93, "0": 2.01, "-1": 2.78}, "formation_energy_with_fermi_level_in_mid_gap_eV": 0.9, "growth_for_these_energies": {"favours_the_defect": "most", "chemical_potentials_from_elements_at_0_K_eV": {"Al": -6.62, "Sn": -3.41}, "in_equilibrium_with": ["the phases into which the crystal would decompose, in its place", "O₂ gas at 1000 K and 1 bar", "solid TiO₂ from the Materials Project", "solid Al₂O₃ from the Materials Project"]}, "unpaired_electrons": {"+1": 0, "0": 1, "-1": 0}, "capture_of_a_carrier": {"charge_before": 0, "captures": "electron", "zero_phonon_line_eV": 3.0, "relaxation_energy_eV": 1.14, "mean_phonon_energy_meV": 54, "huang_rhys_factor": 21.2, "classical_barrier_to_nonradiative_capture_eV": 0.76, "emission_peak_if_radiative_eV": 1.86, "emission_width_at_300_K_eV": 0.66}}, "structure": {"cell": {"a": 6.291, "b": 6.669, "c": 6.681}, "sites": [["Ti", "2a", 0, 0, 0], ["Sn", "2b", 0, 0.5, 0.5], ["Sn", "4f", 0.2492, 0.5, 0], ["O", "4g", 0, 0.2997, 0], ["O", "4h", 0, 0.1964, 0.5], ["O", "8m", 0.2392, 0, 0.1906]], "relaxed_in": "r²SCAN", "starting_structure": "an ordered model of a disordered alloy, made by putting other elements into a structure from the Materials Project or the Crystallography Open Database and relaxing it with the learned potential PET-OMat"}, "ground_state": {"method": "r²SCAN", "program": "our DFT code", "energy_above_hull_meV_per_atom": 28, "magnetic_order": "none"}, "notes_on_the_results": {"notes": ["Charges from +1 to −1 were calculated, in a supercell of 96 atoms whose images lie 11.3 Å apart. There, at one mean-value k-point, away from Γ, VASP relaxed 24 defect structures with PBEsol, and then, with r²SCAN, the best at each charge that the defect held. A relaxation stops, often at its first step in the second functional, once it is predicted to gain under 4 meV more in the first or 8 meV in the second, and that gain is counted. One that runs out of steps may have up to 50 meV left. The size correction (after Kumagai and Oba) uses a static permittivity of 19 to 23 by axis. Each of two sites of Sn had its own search through the charges. The numbers here are for the site Sn1, on which the defect costs least in r²SCAN, to within 0.05 eV, at a charge of 0.", "Aligned by the mean electrostatic potential, HSE06's valence-band top lies 0.83 eV below r²SCAN's, and its conduction-band bottom 0.48 eV above r²SCAN's, whose gap is 2.46 eV with the supercell's settings. These values leave out spin–orbit coupling, which hardly changes the ground state's gap. Unless it is said below, a deep level stays put while those edges move, so its depth changes by that edge's shift.", "The formation energies and levels are from single points in our DFT code with r²SCAN, at the same k-point, on the structures that VASP relaxed: the perfect cell's and the defect's at charges of +1, 0 and −1, and also as the trapped hole distorts it. The elements' energies are our DFT code's too, as the chemical potentials are. The structures, the spins, the orbitals that decide which states count, the changes in the larger supercell and the relaxation that follows a capture are VASP's. So are r²SCAN's own gap and band edges above, and the energy by which the perfect crystal traps a carrier, which therefore compares only roughly with the energies here. Any other structure's energy is VASP's, plus the two codes' difference at the nearest of those charges.", "With r²SCAN, VASP also relaxed the states that are stable or nearly so in a larger supercell, of 252 atoms whose images lie 14.8 Å apart, and corrected them likewise. That changed their energies by −0.04 eV at +1, −0.03 eV at 0 with the hole trapped and −0.05 eV at −1. The results include those changes, while the structures, the relaxation that follows a capture and any other state's energy are the first cell's. Counting from the valence-band top, the first cell alone gave (+1/0) unsettled at 0.08 eV; (0/−1) at 0.79 eV.", "The level (+1/0) isn't settled, since if the localised hole comes out too deep, it comes out too near the valence band. The crossing (+1/−1) doesn't depend on that, and lies 0.42 eV above the valence-band top. At the level (0/−1) the hole is localised on a single O (one with 1 Al, 1 Sn and 1 Ti neighbours). Its energy is taken from the orbital that it empties, in the distorted cell with that orbital filled, since r²SCAN would spread it out, and moves with the valence-band top from r²SCAN to HSE06.", "At a charge of −1, it has 6 O at 1.91 to 1.98 Å, where Sn had 6 O at 2.02 to 2.08 Å. At a charge of +1, it has 6 O at 1.79 to 2.00 Å, where Sn had 6 O at 2.02 to 2.08 Å, and lies 0.3 Å off the site, and one O atom has moved 0.9 Å off its site. At a charge of 0 the defect has the localised hole. 76% of its orbital is on one O. The O's bond to Ti, of 1.93 Å, lengthens by 0.35 Å, its bond to Al, of 1.97 Å, hardly changes, and its bond to Sn, of 2.07 Å, lengthens by 0.05 Å.", "These energies put the crystal 28 meV per atom above its competing phases of other formulas, which is within the functional's error, so it is taken as level with them, which narrows the chemical potentials' range or fixes them.", "At a charge of 0 the defect can capture an electron from the conduction-band bottom, which frees 3.00 eV. The atoms then move, by 2.4 amu^½ Å in mass-weighted distance, and give 1.14 eV to phonons, so the emission peaks at 1.86 eV. Of that relaxation, 0.30 eV is the correction for the cell's size, mostly for the ions' polarisation beyond it. The motion and its forces are only those within the cell. By the forces that set off that motion, the phonons' mean energy is 54 meV, and so the Huang–Rhys factor is 21. That makes the band 0.58 eV wide at half its height in the cold, and 0.66 eV at 300 K. The two states' parabolas cross 0.76 eV up, which is the classical barrier to capture without light. Any error in HSE06's gap passes into these energies. Stiff modes rule the phonons' mean energy, so the Huang–Rhys factor is a lower bound. The electron is taken from its band's edge, though by this method it first traps itself in this crystal, by 0.31 eV, which would lower the zero-phonon line by as much. In our tests in GaN, this method's emission peaks were 0.15 to 0.9 eV too low.", "The levels on the other site are only for information, and are from r²SCAN's energies in the first supercell, counted from HSE06's valence-band top. On Sn2 it costs 0.07 eV more in mid-gap, and has (+1/0) unsettled at 0.60 eV; (0/−1) at 0.85 eV.", "By this method a hole also traps itself in the perfect crystal, by 0.26 eV, so no more than the rest of its depth binds it to the defect.", "These numbers aren't settled, and are only for information. Counted from the valence-band top, the runs put the level (+1/0) at 0.09 eV.", "O₂ is taken as no richer than at 1000 K and 1 bar, and all else is at 0 K. With the Fermi level less than 0.98 eV below the conduction-band bottom its energy is below zero, so it would form until it had pushed the Fermi level back.", "This Al has no valence electron left to give once the defect's charge is −1, so at +1 the further holes are on the host's atoms, some of which may have formed a new bond. Only the nearest neighbours are listed, so longer bonds may be left out. An element's sites are numbered in the order in which the structure lists them. In such a compound of Ti, HSE06's gap may be too wide as well as too narrow, and the levels' depths err with it. The edges' error also passes into the formation energies of charged states, and of those with a shallow or localised carrier."]}, "run_times": {"this_property": ["Our DFT code, r²SCAN single point, 6 runs: from 6 s (12 atoms, 4×4×4 k-mesh) to 3.2 min (96 atoms, 1 k-point, spin-polarised) on 4 vCPUs (Intel Xeon), summing to 9.2 min.", "Our DFT code, HSE06 single point with band energies (12 atoms, 4×4×4 k-mesh, bands at 1 k-point): 25 s on 16 vCPUs (Intel Xeon).", "Our DFT code, r²SCAN single point with band energies, 2 runs (12 atoms, 5×5×5 k-mesh): 8 s (bands at 4 k-points) and 21 s (bands at 18 k-points) on 4 vCPUs (Intel Xeon).", "Our DFT code, r²SCAN DFPT Γ-point phonons, permittivity and Born charges with their ground state (12 atoms, 108 k-points, further k-points of its own for the field's response): 29 s on 16 vCPUs (Intel Xeon).", "pydefect, finite-size charge corrections, 37 runs: 2 to 3 s each on 4 vCPUs (AMD EPYC), summing to 82 s.", "Its runs, timed or not, include those on the perfect crystal, and any on an element, but not those behind its hull of competing phases."]}}